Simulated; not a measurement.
{"formula": "Sr2Zn5Ge", "space_group": "Cmcm", "property": "orbital make-up of the electronic states", "method": {"name": "r²SCAN, with Löwdin's projections of the states", "program": "our DFT code", "known_error": "In our tests on 61 crystals, our DFT code and VASP agreed within 0.05 eV on a centre and 1 point on a share nine times in ten, but another choice of orbitals often changes a share by 10 to 60% of itself, and typically moves a centre by 0.1 eV, or by 0.3 for an early metal's d and 0.7 for a metal's p."}, "notes": ["Our DFT code projects the states on free atoms' orbitals, made orthogonal by Löwdin's method, and our own script averages over energy, so counts and shares are approximate.", "A shell's centre is the mean energy of the middle 80% of its filled states, over all its element's atoms, and its marks are the means around their 10% and 90% points. Its count includes its share of the bonds, so a formally empty shell has one too.", "In our tests against measurement (in arXiv:1505.05245 and arXiv:2007.11150), r²SCAN put the d states of Zn and Cd 1.6 to 3.2 eV too high.", "Energies are from the Fermi level, and states are counted down to −17 eV. A shell may have gaps between its marks, so its centre is a mean and needn't be a level. Weight in a distant band can pull a mark far out, and the centre too.", "Densities of states are of both spins, and are converged to about 5%, except beside narrow peaks and in dips. Those at the Fermi level are averaged over about 0.1 eV, so beside a steep edge they take in its tail.", "The empty d shell of Sr is projected on for the shares, and not for the counts.", "The d shell of Sr is wide enough to take in part of the neighbours' states, so its weight at the Fermi level can be too high."], "caution": "Some of these results are doubtful; see the notes after them.", "values": {"filled_shells": {"Zn 3d": {"electrons_per_atom": 10.0, "centre_eV": -7.35, "lower_mark_eV": -7.8, "upper_mark_eV": -6.9}, "Ge 4s": {"electrons_per_atom": 1.8, "centre_eV": -8.12, "lower_mark_eV": -9.1, "upper_mark_eV": -3.9}, "Ge 4p": {"electrons_per_atom": 4.1, "centre_eV": -1.83, "lower_mark_eV": -4.5, "upper_mark_eV": -0.5}}, "states_at_the_fermi_level_per_eV_per_atom": 0.58, "mean_states_per_eV_per_atom_in_ranges_from_the_fermi_level": {"−1.5 to 0 eV": 0.48, "−0.3 to 0 eV": 0.55, "0 to 0.3 eV": 0.5, "0 to 1.5 eV": 0.3}, "shares_at_the_fermi_level_percent": {"Sr 4d": 37, "Ge 4p": 15, "Zn 3d": 1, "Ge 4s": 1, "the rest": 47}, "states_at_the_fermi_level_per_eV_per_atom_of_its_element": {"Sr 4d": 0.85, "Zn 3d": 0.009, "Ge 4s": 0.027, "Ge 4p": 0.67}}, "structure": {"cell": {"a": 4.588, "b": 16.39, "c": 9.015}, "sites": [["Sr", "4a", 0, 0, 0], ["Sr", "4c", 0, 0.2027, 0.25], ["Zn", "4c", 0, 0.4053, 0.25], ["Zn", "8f", 0, 0.1853, 0.6096], ["Zn", "8f", 0, 0.3482, 0.5153], ["Ge", "4c", 0, 0.5612, 0.25]], "relaxed_in": "r²SCAN", "starting_structure": "a calculated one from the Alexandria database"}, "ground_state": {"method": "r²SCAN", "program": "our DFT code", "energy_above_hull_meV_per_atom": 69, "magnetic_order": "ferromagnetic", "kind_of_order_is_decided_in_this_method": false}, "notes_on_the_results": {"notes": ["Within 1.5 eV of the Fermi level the density of states, per eV and atom and averaged over about 0.1 eV, is highest (0.58) at the Fermi level. It stays above half of that from −1.98 to +0.38 eV, which reaches beyond those 1.5 eV. Within 1.5 eV of the Fermi level it is lowest (0.22) at the upper end of that range.", "The rest of the states lies in shells that aren't named, such as most elements' outer s, or in no orbital, as between the atoms. At the Fermi level it is so large that the named shells are a poor description. Most metals' empty p shells aren't projected on, so their neighbours' counts and shares take in part of that weight.", "The remaining notes are on the crystal's structure and ground state.", "The magnetic order is undecided, since no order with opposed spins was tried. DFT often gives a metal weak moments that the real one lacks, so this one's may not be real."]}, "run_times": {"this_property": ["Our DFT code, r²SCAN single point with density of states, 2 runs (16 atoms, 256 k-points, 1,800-point k-mesh for the density of states, spin-polarised): 3.9 to 4.0 min each on 16 vCPUs (AMD EPYC).", "Of these, the runs added for the analysis of the shells (methods run: r²SCAN) used 63 vCPU-minutes.", "Of these, the runs added for the analysis of the Fermi level (methods run: r²SCAN) used 62 vCPU-minutes.", "A calculation may also rest on runs that weren't added for it."]}}